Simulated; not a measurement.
{"title": "The residual resistivity of VSi2 (C40) with Si on sites of V, 12.2 for each 100 of all its sites, which is 37% of its V sites", "composition, at.%": {"V": 21.2, "Si": 78.8}, "the perfect crystal": "VSi2 (C40), P6_222 (180)", "series": ["The residual resistivity of VSi2 (C40) with Si on sites of V", "The residual resistivity of VSi2 (C40) with defects, about 12 for each 100 of all the crystal's sites", "The residual resistivity of silicides with Si on sites of the other element, about 12 for each 100 of all the crystal's sites"], "method": "The Kubo–Greenwood formula, summed by our own script on the levels and velocities of plane-wave PAW DFT in VASP 6.6.1, in r²SCAN, PBEsol and LDA, all on structures that PBEsol relaxed at 400 eV on 2×2×2 k-points. Each method has one self-consistent run on each cell, on 8 other inequivalent k-points, at 400 eV, with a Gaussian smearing of 0.1 eV and the PBE PAW datasets Si and V_pv. These cells have no spin, since PBEsol, begun with parallel moments, had kept none over 0.15 μB by the end of its relaxation, though its iterations can lose weak ones. A periodic cell conducts perfectly by itself, so each one's conductivity, as a mean over directions, was summed with an added scattering rate η of 0.1 to 0.5 eV (a Lorentzian's half width), and fitted to 1/(ρ + aη) + cη. The result is the cells' mean ρ, and the extrapolation is our own. The atoms are at rest, so it leaves out phonons, as well as grain boundaries, surfaces, spin–orbit coupling and localisation beyond the cell.", "structures found by": "Three supercells of different shapes each had 63 V and 126 Si sites. In each, 23 random V atoms were replaced by Si. Each cell was shaken and relaxed on the learned potential PET-MAD, and PBEsol then relaxed its atoms and its cell. The disorder is frozen in, and wasn't annealed. We didn't calculate whether the crystal would hold so much, or would hold it in this form, so a real film may instead have other defects, clusters or a second phase.", "our tests": "We compared about 680 of our results with about 3 defects for each 100 sites, in PBEsol, with the dilute limit by another method and program, which they needn't match exactly. In hosts with ample carriers, about 530 defects with no spin gave a median of 0.99 times that limit, with four fifths between 0.78 and 1.22 times, and all between 0.3 and 2.5. Another 70 weak scatterers, whose limit is under 5 µΩ·cm, gave 0.8 to 2.3 times, and 34 that were run with spin 0.2 to 1.9. In semimetals and other hosts with few carriers, 46 gave 0.1 to 3.3 times. That leaves out the cases that we call unresolved and ten whose guests lay in another place, and no larger amount was compared. The functionals share these errors, so their spread is no bound on them.", "lab check": "This method narrowly passed its lab check on crystals. r²SCAN (or PBEsol, for three with moments) was off by a factor of 1.32 on average, where our limit for passing is 1.35, against the measured residual resistivities of 21 crystals with 2 to 26% of vacancies or solutes. It gave 0.6 to 1.3 times the measured value, but 3.5 times for one nitride whose perfect crystal is unstable. It put in the right order all ten pairs that differ only in amount, and whose measured values differ by over 20%. None had interstitials or exchanged atoms, and none was of NiAl, TiN, Ru, Mo, Rh or Ir.", "doubts": ["Some of these results are doubtful; see the notes after them."], "results": {"r²SCAN": {"the residual resistivity, in µΩ·cm": 185, "the same from each cell alone, µΩ·cm": [193, 177, 185], "the same from η of 0.2 to 0.6 eV, µΩ·cm": 182, "the same for the perfect crystal, which should give zero, µΩ·cm": 17.2, "states at the Fermi level, per eV and atom": 0.4, "the perfect crystal's states there": 0.66}, "PBEsol": {"the residual resistivity, in µΩ·cm": 174, "the same from each cell alone, µΩ·cm": [180, 165, 176], "the same from η of 0.2 to 0.6 eV, µΩ·cm": 172, "the same for the perfect crystal, which should give zero, µΩ·cm": 18.7, "states at the Fermi level, per eV and atom": 0.44, "the perfect crystal's states there": 0.72}, "LDA": {"the residual resistivity, in µΩ·cm": 175, "the same from each cell alone, µΩ·cm": [181, 166, 177], "the same from η of 0.2 to 0.6 eV, µΩ·cm": 173, "the same for the perfect crystal, which should give zero, µΩ·cm": 18.9, "states at the Fermi level, per eV and atom": 0.44, "the perfect crystal's states there": 0.72}}, "the methods' range, as % of their mean": 6, "the resistivity over the number of defects for each 100 of all the sites, µΩ·cm": {"r²SCAN": 15, "PBEsol": 14, "LDA": 14}, "each element's rough share of the states at the Fermi level within the atoms' spheres, in r²SCAN, %": {"V": 73, "Si": 27}, "the relaxed cells, in PBEsol": {"density, g/cm³": 4.11, "the perfect crystal's density, g/cm³": 4.76, "swelling over the perfect crystal with as many sites, % by volume (unsure by 0.5 points or more)": 6.7, "the largest principal strain of any cell against the perfect crystal, at equal volumes, % (unsure by up to 2 points)": 2.0, "rms move of the atoms from their sites, Å": 0.38, "shortest and typical distance from an atom of the first element to the nearest of the second, Å": {"V–V": [3.02, 3.11], "V–Si": [2.37, 2.47], "Si–Si": [2.29, 2.45]}}, "the first cell": {"vectors, Å": [[-11.481, 3.941, -0.02], [2.277, 3.951, -12.88], [-7.033, -12.206, -6.588]], "atoms, Å": [["Si", -14.89, -6.05, -5.95], ["Si", -9.02, -3.87, -16.18], ["Si", -9.33, -1.33, -16.07], ["Si", -12.82, -0.76, -13.98], ["Si", -12.69, -4.83, -5.39], ["Si", -11.57, -2.67, -16.2], ["Si", -8.12, -3.42, -13.92], ["Si", -12.78, -7.64, -5.47], ["Si", -9.91, -6.21, -13.02], ["Si", -7.1, -7.94, -9.19], ["Si", -7.03, -5.38, -9.67], ["Si", -10.52, -4.89, -7.52], ["Si", -8.16, -4.82, -11.79], ["Si", -9.37, -6.75, -9.78], ["Si", -5.67, -7.5, -7.37], ["Si", -7.95, -7.71, -11.53], ["Si", -4.71, -1.52, -16.11], ["Si", -8.2, -0.8, -13.99], ["Si", -8.17, -4.87, -5.37], ["Si", -6.9, -2.72, -16.1], ["Si", -3.56, -3.41, -13.96], ["Si", -8.24, -7.53, -5.36], ["Si", -12.4, -1.88, -11.8], ["Si", -9.34, -1.52, -9.71], ["Si", -12.81, -0.94, -7.58], ["Si", -10.26, -0.61, -11.8], ["Si", -11.51, -2.89, -9.67], ["Si", -8.24, -3.6, -7.51], ["Si", -10.34, -3.45, -11.84], ["Si", -9.37, -1.53, -3.26], ["Si", -10.55, 3.15, -14.09], ["Si", -10.54, -0.94, -5.44], ["Si", -11.61, -2.82, -3.28], ["Si", -5.89, 0.43, -13.95], ["Si", -10.49, -3.56, -5.4], ["Si", -13.5, -4.06, -10.39], ["Si", -13.94, -1.53, -9.71], ["Si", -5.89, -5.01, -7.52], ["Si", -3.57, -4.72, -11.84], ["Si", -4.71, -6.62, -9.69], ["Si", -12.76, -3.56, -7.49], ["Si", -15.09, -3.41, -12.01], ["Si", -13.92, -1.58, -3.33], ["Si", -3.6, -0.79, -13.99], ["Si", -3.55, -4.8, -5.4], ["Si", -2.44, -2.81, -16.14], ["Si", -10.52, 0.56, -14.01], ["Si", -15.07, -3.52, -5.41], ["Si", -5.94, -2.63, -7.84], ["Si", -4.64, -1.49, -9.58], ["Si", -8.31, -0.95, -7.49], ["Si", -5.86, -0.86, -11.77], ["Si", -7.15, -2.93, -9.83], ["Si", -3.44, -3.5, -7.52], ["Si", -5.86, -3.45, -11.82], ["Si", -4.7, -1.6, -3.37], ["Si", -5.89, 2.8, -13.73], ["Si", -5.8, -1.25, -5.94], ["Si", -7.03, -3.03, -3.26], ["Si", -1.29, 0.53, -14.07], ["Si", -5.91, -3.59, -5.35], ["Si", -9.76, 2.18, -11.97], ["Si", -8.53, 1.55, -7.22], ["Si", -6.46, -0.15, -8.71], ["Si", -7.34, 2.69, -8.89], ["Si", -10.56, 3.17, -7.75], ["Si", -7.56, 3.23, -11.81], ["Si", -9.29, 1.06, -9.71], ["Si", -5.36, 1.1, -6.99], ["Si", -8.0, 0.42, -11.83], ["Si", -7.77, 2.1, -1.89], ["Si", -7.01, -0.55, -3.04], ["Si", -6.68, 3.06, -3.77], ["Si", -10.56, 3.17, -1.25], ["Si", -8.15, 3.64, -5.62], ["Si", -9.43, 1.12, -3.32], ["Si", -5.66, 0.7, -1.23], ["Si", -8.38, 0.24, -5.28], ["Si", -11.46, 2.25, -9.9], ["Si", -3.42, -0.62, -7.46], ["Si", -1.22, -0.73, -11.95], ["Si", -2.41, -3.05, -9.71], ["Si", -10.62, 0.35, -7.61], ["Si", -12.72, 0.66, -11.87], ["Si", -11.49, 2.4, -3.37], ["Si", -3.55, -0.7, -1.19], ["Si", -1.16, -0.79, -5.55], ["Si", -2.4, -3.08, -3.31], ["Si", -8.3, 4.41, -14.01], ["Si", -12.75, 0.44, -5.49], ["Si", -6.19, 1.43, -10.57], ["Si", -2.3, -0.59, -9.71], ["Si", -1.72, 2.92, -9.68], ["Si", -5.65, 3.46, -7.41], ["Si", -3.35, 3.17, -12.06], ["Si", -3.92, 1.65, -9.82], ["Si", -1.18, 0.6, -7.64], ["Si", -3.39, 0.57, -11.92], ["Si", -6.27, 0.98, -4.79], ["Si", -2.33, -0.66, -3.32], ["Si", -9.21, -9.56, -9.82], ["Si", -12.75, -8.8, -7.73], ["Si", -10.33, -8.77, -11.98], ["Si", -4.41, 1.59, -3.35], ["Si", -1.34, 0.61, -1.18], ["Si", -3.2, 0.76, -5.29], ["Si", -4.76, 4.11, -10.41], ["Si", -11.73, -5.51, -16.43], ["Si", -14.7, -4.63, -15.0], ["Si", -12.91, -5.1, -18.65], ["Si", -6.92, 5.22, -9.91], ["Si", -10.73, -7.73, -14.78], ["Si", -5.83, 4.89, -12.69], ["Si", -14.64, -5.95, -12.2], ["Si", -11.49, -5.61, -9.73], ["Si", -14.73, -4.66, -8.41], ["Si", -12.1, -5.05, -12.13], ["Si", -14.0, -6.75, -9.81], ["Si", -10.47, -7.49, -7.59], ["Si", -12.58, -7.49, -11.97], ["Si", 1.13, 2.17, -7.05], ["Si", -9.33, 6.3, -9.79], ["Si", -8.11, -8.84, -13.96], ["Si", 0.98, 3.18, -11.93], ["Si", -0.05, 1.03, -9.79], ["Si", -8.28, 4.88, -7.76], ["Si", -10.42, 4.6, -12.01], ["Si", -6.18, -10.0, -7.23], ["Si", -16.49, -5.98, -9.48], ["Si", -8.4, -8.86, -7.42], ["Si", -5.79, -8.84, -11.47], ["Si", -0.05, 1.1, -3.21], ["Si", -15.12, -7.71, -7.75], ["Si", -10.49, 4.32, -5.32], ["Si", -13.63, -3.62, -16.92], ["Si", -13.88, -1.35, -16.07], ["Si", -5.82, -4.7, -13.92], ["Si", -5.88, -8.71, -5.22], ["Si", -4.55, -6.61, -16.18], ["Si", -12.92, -3.37, -13.84], ["Si", -15.4, -3.85, -18.49], ["Si", -7.64, -6.45, -13.81], ["Si", -6.61, -8.0, -16.2], ["Si", -7.11, -5.48, -16.1], ["Si", -10.66, -4.49, -14.47], ["Si", -8.27, -4.97, -18.41], ["Si", -9.35, -6.71, -16.41], ["Si", -5.45, -7.66, -13.92], ["Si", -1.25, 4.53, -11.89], ["V", -10.55, -2.04, -13.92], ["V", -8.16, -6.21, -7.53], ["V", -10.54, -6.24, -5.32], ["V", -5.85, -2.13, -13.93], ["V", -4.81, -4.11, -16.08], ["V", -10.48, -2.23, -7.56], ["V", -9.32, -4.22, -9.63], ["V", -12.77, -2.22, -5.43], ["V", -8.19, 1.83, -14.0], ["V", -7.03, -0.2, -16.12], ["V", -5.89, -6.19, -11.86], ["V", -3.57, -6.16, -7.56], ["V", -5.87, -6.16, -5.36], ["V", -1.31, -2.12, -14.03], ["V", -11.61, -0.17, -16.13], ["V", -8.15, -2.1, -11.85], ["V", -4.74, -4.05, -9.63], ["V", -8.21, -2.24, -5.35], ["V", -3.57, 1.9, -14.13], ["V", -4.71, -4.16, -3.27], ["V", -10.44, 1.77, -5.56], ["V", -3.54, -2.04, -11.75], ["V", -1.27, -2.16, -7.64], ["V", -11.66, -0.29, -9.74], ["V", -3.45, -2.09, -5.39], ["V", -1.33, -2.09, -1.27], ["V", -11.6, -0.22, -3.31], ["V", -3.18, 2.08, -7.47], ["V", -10.47, -10.18, -7.68], ["V", -8.17, 5.83, -12.01], ["V", -12.94, -6.13, -14.16], ["V", -12.83, -6.22, -7.56], ["V", -11.52, -8.11, -9.81], ["V", -1.17, 1.89, -11.99], ["V", -9.28, 3.74, -9.94], ["V", -0.97, 1.94, -5.42], ["V", -9.22, 3.72, -3.27], ["V", -6.02, -6.33, -18.2], ["V", -3.63, -6.02, -14.0], ["V", -10.54, -6.33, -18.51]]}, "notes_on_the_results": {"doubts": ["The perfect crystal should give zero, but gives 17 µΩ·cm in r²SCAN, 19 µΩ·cm in PBEsol and 19 µΩ·cm in LDA, as the fit can take low transitions between a crystal's own bands for scattering. But these cells' spectrum in PBEsol is flat on average up to 0.3 eV, and each method's value is within 10% of what its lowest 0.05 eV gives with no fit, so the fit probably doesn't err so here.", "The perfect crystal has few or slow carriers, which so few k-points sample poorly, so with few or weak defects the value may be off severalfold.", "In the relaxation up to 14% of a cell's atoms on sites moved by over 0.6 Å, so the lattice has partly rebuilt itself, and the name says only how it began.", "A relaxation stopped early, with forces of up to 0.11 eV/Å and pressures of up to 0.3 GPa."]}, "run_times": ["relaxations with the learned potential PET-MAD, and not DFT, 4 runs (189 atoms): 39 to 149 s each on 4 vCPUs (AMD EPYC, Intel Xeon).", "PBEsol test for moments, in VASP, 4 runs (189 atoms): 1,002 to 1,624 s each on 32 vCPUs (AMD EPYC).", "PBEsol relaxation, in VASP, 10 runs (189 atoms): 495 to 4,918 s each on 32 vCPUs (AMD EPYC).", "r²SCAN single point with optical matrix elements, in VASP, 6 runs (189 atoms): 1,369 to 2,895 s each on 32 vCPUs (AMD EPYC, Intel Xeon).", "PBEsol single point with optical matrix elements, in VASP, 6 runs (189 atoms): 974 to 1,846 s each on 32 vCPUs (AMD EPYC, Intel Xeon).", "LDA single point with optical matrix elements, in VASP, 6 runs (189 atoms): 812 to 2,176 s each on 32 vCPUs (AMD EPYC, Intel Xeon)."]}